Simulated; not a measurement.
{"formula": "MgTi4SnC2", "space_group": "P-6m2", "property": "Bader charges", "method": {"name": "r²SCAN, with Bader's analysis of an all-electron density by linearised augmented plane waves (LAPW), on the structure that was relaxed by PAW", "program": "The DFT code, after a first analysis in the DFT code", "known_error": "LAPW is used since a first analysis by PAW showed a very flat density between the atoms. There a small change of the density can create, remove or multiply the electrons outside the atoms, and the DFT code warns that even a small error or strain can change an atom's charge by over 1 e. We give no figure for LAPW's own error, and these values are for one functional, one volume and one k-mesh, and for its default basis. A larger basis can still change or remove a faint maximum."}, "notes": ["Sites are numbered by element in the order of the structure's list, and are given only where an element's atoms differ by 0.05 e or more.", "A Bader charge is not an oxidation state: in a salt it's usually smaller, and in an alloy it also counts how the atoms share the space.", "Our own script averages the atoms' charges, and gives any maximum of the density on a bond between two like atoms of a non-metal or metalloid to those atoms.", "Electrons between the atoms, as in an electride, count as an atom's unless the density has a maximum there.", "The values leave out spin–orbit coupling."], "values": {"mean_charges_e": {"Mg": 1.0, "Ti": 1.11, "Sn": -0.87, "C": -2.28}, "charges_of_unlike_sites_e": {"Ti1": 1.4, "Ti2": 0.83}, "mean_basin_volumes_Å3": {"Mg": 11.6, "Ti": 13.5, "Sn": 25.6, "C": 15.1}}, "structure": {"cell": {"a": 3.132, "c": 14.307}, "sites": [["Mg", "1a", 0, 0, 0], ["Ti", "2g", 0, 0, 0.3363], ["Ti", "2h", "1/3", "2/3", 0.1806], ["Sn", "1d", "1/3", "2/3", 0.5], ["C", "2i", "2/3", "1/3", 0.2577]], "relaxed_in": "r²SCAN", "starting_structure": "a calculated one from the Open Quantum Materials Database"}, "ground_state": {"method": "r²SCAN", "program": "dft", "energy_above_hull_meV_per_atom": 35, "magnetic_order": "none"}, "notes_on_the_results": {"notes": ["LAPW finds under 0.02 electrons per formula unit in maxima of the density that belong to no atom, but a small change of the density could enlarge them.", "A run by PAW on the same build, with a cutoff of 700 eV, has no electrons outside the atoms, and the same charges within 0.03 e."]}, "run_times": {"this_property": ["r²SCAN single point with Bader charges (8 atoms, 1,024 k-points): 40 s on 4 vCPUs (AMD EPYC).", "r²SCAN all-electron LAPW single point with Bader charges (8 atoms, 1,024 k-points): 2.9 min on 4 vCPUs (Intel Xeon).", "r²SCAN single point with Bader charges (8 atoms, 1,024 k-points, 700 eV cutoff): 27 s on 4 vCPUs (Intel Xeon).", "Together these used 16 vCPU-minutes."]}}